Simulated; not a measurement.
{"what": "Modifying a surface, as before an etch: added HF, on amorphous HfO₂ with 6.7 OH per nm²", "coverage": "4 HF molecules in the cell, which is 3.3 per nm²", "series": "The coverage changes, through 1, 2, 4, 6 and 8 in the cell.", "method": "Plane-wave PAW DFT in our DFT code, with a smooth cutoff centred on 570 eV, a Γ-centred 2×2 mesh, a dipole correction, and Gaussian smearing of 0.02 eV, extrapolated to zero. Slabs and gases were relaxed in r²SCAN+rVV10. RPBE, rev-vdW-DF2 and HSE06 are single points on the r²SCAN+rVV10 structures and lattice, and of those only rev-vdW-DF2 has dispersion. The cell keeps the untreated lattice, so a modified layer can be strained. Energies have no zero-point, thermal or spin–orbit terms, and none is a barrier. Each slab's energy had a search for lower electronic states, spin-polarised ones included (a lighter one in HSE06). Each gas is the lowest of a few shapes, in each functional's own lowest spin, which needn't be the measured ground state.", "starting_surface": "Hf₂₈H₁₄O₆₃, over 119.5 Å². The slab was cut from a glass that the learned potential PET-MAD-S 1.6 quenched from the melt, and that r²SCAN+rVV10 relaxed to zero stress. Its lower part is held, and carries three split water molecules. That potential placed the water, and annealed the slab, and r²SCAN+rVV10 then chose among several forms. This is one patch of 1.2 nm² of one glass, whose sites differ from each other and from other patches'.", "search": "Basin hopping with short anneals, on the learned potentials PET-MAD-XS and PET-MAD-S (1.6), which have no spin, tried 5,952 structures, with the added atoms on the surface, in its bonds and beneath it. From the lowest, 400 more were tried on another learned potential. The lowest structures with other added elements were also tried here, first on a learned potential. The surface's own atoms could move, but none was added or lost. A structure didn't count if a molecule had come off (but for a hydride that hydrogen bonds hold), if two like added atoms had bonded, if one lay among the held atoms, or if it stood over 6 Å above the starting top. DFT calculated 20 of them and relaxed 14, with PET-MAD-S choosing the optimiser's steps. The lowest in this cell needn't be the real surface's form, nor one that it can reach.", "known_errors": "This surface's values haven't been checked against measurements. On elemental metals, r²SCAN+rVV10 overbound 14 measured adatoms by a mean 12% of their bonds (0.41 eV), and RPBE erred by 5%. Against nine measured enthalpies of reactions among main-group gases, the bare electronic energies were off by a mean 2% (0.16 eV) in r²SCAN+rVV10, 8% in RPBE, 5% in rev-vdW-DF2 and 2% in HSE06. Against four of tungsten's fluorides, which also lack spin–orbit coupling, r²SCAN+rVV10 overbound by a mean 7% (0.9 eV). Removal energies haven't been checked against measurements, and aren't etch rates. They can jump by several eV between coverages, with how well the hole heals. Of about 1,600 whose remaining atoms another calculation also reached, a fifth were over 10% lower with the rest in its lowest known form. RPBE's removal energies can be far below the others'. In one test each on Si, TiN and HfO₂, relaxing the slabs in RPBE at its own volume raised them by 1, 5 and 19% (up to 0.65 eV), which closed under a fifth of that difference. A second search, twice as hard and from another seed, ended over 0.05 eV a cell above or below the first in 3 of 78 plain overlayers, and in 33 of 76 rebuilt layers. Those 33 differed by a median 3% of the mean reaction energy (0.04 eV), and four by over 10%. On the same structures and one k-point, VASP differed from our DFT code by a mean 0.7% in both 173 reaction energies (0.01 eV) and 100 removal energies (0.03 eV). Lower structures can still have been missed. A rebuilt layer's shift of levels depends on the structure that its search ended in, which all the methods share. In 76 such layers a second search moved it by a mean 22% (0.24 eV) in r²SCAN+rVV10, and by up to 2 eV, with a change of sign. It moved 78 plain overlayers' shifts by a mean 4%, and seven of those by 0.05 to 0.5 eV.", "lowest_structure_in_r²SCAN+rVV10": "Back bonds broken in the cell: 6 (4 of them to the starting surface's bridging OH, NHₓ or F). Added atoms that lie beneath a neighbour, other than H on N, O or a halogen: 1. Atoms other than H, N, O, S and halogens that lie over 1.2 Å from the starting places that they best match: 1 Hf (up to 1.9 Å). Still whole: 0 of the 4 HF. New bonds among the surface's own atoms: 3 Hf–O. New bonds to the starting surface's terminal groups aren't counted, though those can take part. Formed, and still on the surface: 3 H₂O (3 bonded to an atom of the surface).", "reaction_energies_eV (negative is downhill)": [{"reaction": "HF(g) → HF(surface, split or whole)", "mean_from_the_starting_surface": {"r²SCAN+rVV10": -1.55, "RPBE": -0.99, "rev-vdW-DF2": -1.37, "HSE06": -1.26}, "methods_on_its_sign": "they agree", "mean_from_2_to_4_in_the_cell": {"r²SCAN+rVV10": -1.43, "RPBE": -0.74, "rev-vdW-DF2": -1.22, "HSE06": -1.09}}], "taking_off_an_atom": {"about": "The energy to take one atom of the surface into the gas, alone or with ligands from within 5 Å. PET-MAD-S ranked up to 12 unlike atoms that have enough within that reach, mostly with only their own and the nearest others, and DFT relaxed what the easiest of those left behind. That had no further search, so each value is an upper bound on its reaction's energy in this cell. A lone atom was taken from a modified site. Bonds and moves are net changes, since a like atom can drop into the hole. Only these products were tried.", "from_this_surface": [{"leaves_as": "HfF₄(g)", "its_unpaired_electrons_in_r²SCAN+rVV10": 0, "energy_eV": {"r²SCAN+rVV10": 5.24, "RPBE": 2.54, "rev-vdW-DF2": 4.37, "HSE06": 4.16}, "methods_on_the_sign": "they agree", "bonds_cut": {"Hf–O": 5, "Hf–F": 3}, "net_bonds_gained_by_the_rest": {"Hf–O": 2}, "its_ligands": "It had 2 of its 4 ligands, and took 2 from other atoms.", "atoms_tried": 1, "largest_move_of_the_rest_Å": 2.91}, {"leaves_as": "H₂O(g)", "its_unpaired_electrons_in_r²SCAN+rVV10": 0, "energy_eV": {"r²SCAN+rVV10": 0.95, "RPBE": 0.36, "rev-vdW-DF2": 0.82, "HSE06": 0.65}, "methods_on_the_sign": "they agree", "bonds_cut": {"Hf–O": 1}, "its_ligands": "It had 2 of its 2 ligands already.", "atoms_tried": 12, "largest_move_of_the_rest_Å": 0.48}]}, "the_modified_layer": {"about": "All in r²SCAN+rVV10, as means over each group. For the surface's own atoms, two numbers are the values before and after the modification. Bonds are judged by distance. A back bond joins two of the starting surface's atoms, other than H and terminal groups, and counts as broken once it's 25% longer or another atom has gone into it. ICOHP (more negative for a stronger covalent bond, and not a bond energy) and the bond order ICOBI come from our DFT code's own, still provisional projection, and compare only between bonds of the same elements. Bader's charges are left out where their basins are in doubt. Löwdin's depend on the projection, and show only trends.", "added_atoms": [{"atoms": "3 F, bonded to 1 Hf", "height_over_those_Å": 1.81, "Bader_charge_e": -0.77, "Löwdin_charge_e": -0.51, "F–Hf": {"length_Å": 1.997, "range_Å": [1.95, 2.02], "ICOHP_eV": -5.81, "ICOBI": 0.63}}, {"atoms": "1 F, bonded to 2 Hf, with at least one of those over 0.6 Å above it", "height_over_those_Å": -0.45, "Bader_charge_e": -0.78, "Löwdin_charge_e": -0.48, "F–Hf": {"length_Å": 2.236, "range_Å": [2.03, 2.44], "ICOHP_eV": -3.42, "ICOBI": 0.36}}, {"atoms": "4 H, bonded to 1 O", "height_over_those_Å": -0.19, "Bader_charge_e": 0.63, "Löwdin_charge_e": 0.42, "H–O": {"length_Å": 0.975, "ICOHP_eV": -9.24, "ICOBI": 0.75}}], "lowest_and_highest_added_atom_over_the_starting_top_Å": [-4.42, -0.15], "mean_distance_to_the_nearest_like_added_atom_Å": {"H": 3.16, "F": 3.15}, "the_surface's_atoms": [{"atoms": "3 Hf, bonded to 1 F of the added atoms", "rise_Å": -0.05, "Bader_charge_e": [2.71, 2.73], "change_of_Löwdin_charge_e": 0.01, "back_bonds_an_atom": {"before": 6.0, "kept": 5.0, "broken": 1.0}, "kept_back_bonds": {"to": "O", "length_Å": [2.116, 2.1], "ICOHP_eV": [-4.78, -4.94], "ICOBI": [0.585, 0.604]}}, {"atoms": "1 Hf, bonded to 2 F of the added atoms", "rise_Å": 0.36, "Bader_charge_e": [2.74, 2.8], "change_of_Löwdin_charge_e": 0.12, "back_bonds_an_atom": {"before": 6.0, "kept": 3.0, "broken": 3.0}, "kept_back_bonds": {"to": "O", "length_Å": [2.117, 2.152], "ICOHP_eV": [-4.69, -4.22], "ICOBI": [0.579, 0.506]}}, {"atoms": "4 O, bonded to 1 H of the added atoms", "rise_Å": -0.22, "Bader_charge_e": [-1.3, -1.25], "change_of_Löwdin_charge_e": 0.08, "back_bonds_an_atom": {"before": 1.8, "kept": 0.5, "broken": 1.2, "new": {"Hf": 0.5}}, "kept_back_bonds": {"to": "Hf", "length_Å": [2.094, 2.18], "ICOHP_eV": [-4.98, -3.9], "ICOBI": [0.617, 0.459]}}], "broken_back_bonds_in_the_cell": 6}, "levels_eV": {"about": "The edges are the highest filled and lowest empty levels on the mesh, from the vacuum over the top face. The whole slab's are often states of its untreated back, so the upper half's take only levels with a third or more of their weight above about the starting slab's middle, and can jump by 1 eV or more as a level crosses that share. They are a thin slab's, which may be surface states, and aren't the bulk's ionisation energy or electron affinity.", "edges": {"r²SCAN+rVV10": {"before": {"whole_slab": [-5.67, -1.39], "upper_half": [-5.67, -1.39]}, "after": {"whole_slab": [-6.31, -1.84], "upper_half": [-6.31, -1.72]}}, "HSE06": {"before": {"whole_slab": [-6.37, -1.06], "upper_half": [-6.37, -1.06]}, "after": {"whole_slab": [-7.01, -1.49], "upper_half": [-7.6, -1.49]}}}, "rise_of_the_vacuum_level_over_the_held_atoms'_potential": {"r²SCAN+rVV10": 0.48, "RPBE": 0.46, "rev-vdW-DF2": 0.47, "HSE06": 0.49}}, "other_structures": {"others_that_r²SCAN+rVV10_relaxed_to_within_0.01_to_0.2_eV_a_cell": 6, "some_with_other_sites_or_bonds (which needn't be the next lowest)": [{"r²SCAN+rVV10_energy_above_this_one_eV_a_cell": 0.56, "added_atoms": "4 F bonded to 1 Hf; 4 H bonded to 1 O. Broken bonds of the surface's own: 0."}]}, "structure": {"about": "Relaxed in r²SCAN+rVV10, in Cartesian Å, and without its 39 deepest atoms.", "cell": [[11.045, 0.0, 0.0], [-0.301, 10.819, 0.0], [0.0, 0.0, 32.0]], "added": ["F 4.93 7.41 14.85", "H 3.28 4.23 13.84", "F 5.28 2.32 13.72", "H 9.20 4.68 13.29", "F 2.24 3.06 13.14", "H 8.88 2.28 13.00", "F 5.45 7.85 11.80", "H 4.19 6.12 10.58"], "others": ["O 4.16 4.60 14.08", "H 4.73 3.80 14.02", "H 2.65 7.75 14.01", "H 7.26 7.54 14.00", "H 7.55 1.73 13.58", "O 7.06 6.78 13.44", "H 2.72 0.12 13.35", "H 10.69 4.25 13.33", "O 2.85 7.14 13.30", "Hf 4.87 6.45 13.16", "O 8.37 1.47 13.14", "O 9.84 4.08 12.89", "O 3.04 10.78 12.64", "O 5.99 10.67 12.55", "H 5.61 9.78 12.52", "O 6.10 5.17 12.07", "Hf 4.82 1.45 11.96", "O 0.92 8.71 11.87", "O 1.05 5.07 11.75", "O 9.53 6.82 11.68", "Hf 1.87 6.97 11.43", "O 3.68 5.85 11.36", "O 9.59 10.53 11.35", "Hf 7.51 6.62 11.35", "H 5.73 4.68 11.30", "Hf 7.89 0.21 11.24", "Hf 1.88 3.19 11.15", "O 1.51 1.18 11.05", "O 6.49 1.95 11.03", "O 7.94 8.70 10.92", "O 3.84 2.88 10.86", "Hf 10.12 8.61 10.74", "Hf 2.22 10.12 10.71", "O 8.33 4.78 10.69", "Hf 10.33 5.13 10.64", "O 4.41 0.13 10.48", "O -0.05 3.14 10.25", "O 8.83 1.77 10.25", "O 2.94 8.17 10.21", "Hf 10.73 1.06 9.96", "O 0.37 6.91 9.94", "O 0.41 9.90 9.70", "O 5.77 4.32 9.61", "Hf 7.46 3.18 9.59", "O 6.71 10.46 9.54", "O 6.76 6.86 9.45", "O 2.09 4.06 9.22", "Hf 4.04 3.91 8.80", "O 9.38 8.11 8.79", "Hf 7.37 8.69 8.78", "O 10.33 5.04 8.64", "Hf 5.21 0.30 8.64", "O 2.77 10.20 8.52", "O 4.18 6.13 8.43", "O 1.00 1.51 8.36", "O 9.97 0.19 8.24", "O 6.85 1.81 8.20", "Hf 3.39 7.98 8.18", "O 5.19 9.05 8.17", "O 4.28 2.08 8.06", "O 7.73 4.50 7.96", "Hf 0.52 3.44 7.92", "Hf -0.15 6.86 7.83", "Hf 0.73 10.25 7.70", "Hf 6.21 5.76 7.69", "O 1.47 8.17 7.66"]}, "run_times": ["r²SCAN+rVV10 relaxation of the starting surface in our DFT code, with other functionals' single points (105 atoms): 673 s on 16 vCPUs (AMD EPYC).", "r²SCAN+rVV10 relaxations of a gas in our DFT code, with other functionals' single points, 3 runs (2 to 5 atoms): 202 to 1,851 s each on 8 vCPUs (AMD EPYC).", "relaxations with the treatment undone, on the learned potential PET-MAD-S (1.6): 67 s on 16 vCPUs (Intel Xeon).", "HSE06 single points in our DFT code, from r²SCAN+rVV10's states (105 atoms): 58 s on one H200.", "basin hopping on the learned potentials PET-MAD-XS and PET-MAD-S (1.6), 2 runs (113 atoms): 2,310 to 3,501 s each on 16 vCPUs (AMD EPYC, Intel Xeon).", "random changes to structures, with no calculation, 2 runs: 7 to 9 s each on 4 vCPUs (AMD EPYC).", "relaxations with a learned potential, and not DFT, 3 runs (113 atoms): 3 to 35 s each on one shared H100.", "r²SCAN+rVV10 relaxations of a coverage's candidates in our DFT code, with other functionals' single points (113 atoms): 8,815 s on 16 vCPUs (Intel Xeon).", "r²SCAN+rVV10 relaxations of the surfaces that products leave behind, in our DFT code, with other functionals' single points (108 atoms): 2,309 s on 16 vCPUs (Intel Xeon).", "HSE06 single points in our DFT code, from r²SCAN+rVV10's states (113 atoms): 9,102 s on 32 vCPUs (Intel Xeon)."]}